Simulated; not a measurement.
{"formula": "MgCr2O4", "space_group": "Cmcm", "property": "lattice thermal conductivity", "of": {"temperature_K": 600}, "method": {"name": "the phonons' Boltzmann equation with three-phonon, four-phonon and isotope scattering but none by spins, and wave-like tunnelling between branches, on forces from r²SCAN+U", "program": "The DFT code, phono3py 4.13 and FourPhonon 1.3, with our own scripts for the force constants", "known_error": "In our test of r²SCAN near 300 K on 7 crystals with such strongly damped phonons, it was typically a factor of 1.4 from the measured value, and mostly too low. None of those was a metal or a magnet, or held hydrogen."}, "notes": ["The crystal is taken as perfectly ordered, and any mixing of its elements on one kind of site, as in a solid solution, would usually lower the conductivity, and greatly if their masses differ widely.", "The conductivity is a mean over directions, for the perfect lattice as it is at 0 K, whether or not that survives to this temperature.", "The force constants were fitted to the forces in 50 randomly displaced supercells, with Born charges found by perturbation theory with PBEsol+U, on the crystal as relaxed in that, with a U of 2.8 eV on Cr.", "The strongest bonds set the cubic forces' share, which says little of a loosely held atom.", "The carriers' medians are weighted by the heat that each mode carries, and that of the free path needn't be the product of the other two. These medians follow whichever modes still carry the heat, so more scattering can raise them.", "Branches are counted from the lowest at each wavevector.", "The phonons' mesh has 650 wavevectors, and a listed mode's share of the heat is that of all its equivalent wavevectors together. The modes nearest Γ also stand for the longer waves that the mesh misses, so their shares, and those of the lowest frequencies, depend on the mesh. The four-phonon rates are sampled at random, so the lifetime and share of a mode that is scattered mostly that way can be far off.", "Tunnelling between branches is in the conductivity, and is left out of the shares of the heat and of the medians.", "An element's sites are numbered in the order in which the structure lists them.", "The heat capacity and the diffusivity too are the vibrations' alone.", "Wavevectors q are in the reciprocal axes of the conventional cell.", "The remaining notes are on the crystal's structure and ground state.", "A real form can lie above another if it is made at high pressure or temperature. DFT can also misrank two forms, as r²SCAN puts rutile above anatase, and hcp Co above bcc.", "In our tests on oxides, the gap in r²SCAN with a U missed measured ones by 0.5 eV on average, and was about as often too wide as too narrow.", "r²SCAN+U can choose the wrong magnetic order, or give one to a crystal that really has none."], "caution": "Some of these results are doubtful; see the notes after them.", "values": {"conductivity_W_per_m_K": 5.5, "conductivity_by_axis_W_per_m_K": null, "isotopically_pure_conductivity_W_per_m_K": 5.6, "conductivity_in_100_nm_grains_W_per_m_K": 4.5, "frequency_below_which_heat_is_carried_in_100_nm_grains_cm-1": {"50%": 141, "90%": 361}, "percent_of_heat_by_the_lowest_three_branches_in_100_nm_grains": 43, "lattice_thermal_diffusivity_mm2_per_s": 1.4, "isochoric_heat_capacity_MJ_per_m3_K": 4.05, "heat_carriers": {"median_free_path_nm": 12, "median_speed_km_per_s": 4.5, "median_lifetime_ps": 2.1, "percent_of_heat_capacity_that_carries_half_the_heat": 0.77}, "frequency_below_which_heat_is_carried_cm-1": {"50%": 113, "90%": 329}, "percent_of_heat_by_frequency_cm-1": {"0 to 50": 12, "50 to 100": 34, "100 to 150": 16, "150 to 200": 11, "200 to 250": 7, "250 to 300": 7, "300 to 350": 5, "350 to 400": 2, "400 to 450": 1, "450 to 500": 2, "over 500": 4}, "percent_of_heat_by_branch": {"1": 10, "2": 25, "3": 17, "4": 11, "5": 8, "6": 2, "7 to 42": 27}, "modes_that_carry_the_most_heat": [{"branch": 3, "at": "q = (0, 1/5, 0)", "equivalent_wavevectors": 2, "frequency_cm-1": 62, "speed_km_per_s": 8.9, "lifetime_ps": 18, "percent_of_heat": 4.7}, {"branch": 2, "at": "q = (0, 1/5, 1/5)", "equivalent_wavevectors": 4, "frequency_cm-1": 49, "speed_km_per_s": 4.9, "lifetime_ps": 26, "percent_of_heat": 3.6}, {"branch": 3, "at": "q = (0, 0, 1/5)", "equivalent_wavevectors": 2, "frequency_cm-1": 60, "speed_km_per_s": 8.6, "lifetime_ps": 15, "percent_of_heat": 3.5}, {"branch": 2, "at": "q = (1/13, 1/5, 1/5)", "equivalent_wavevectors": 8, "frequency_cm-1": 72, "speed_km_per_s": 5.2, "lifetime_ps": 8.1, "percent_of_heat": 2.6}, {"branch": 2, "at": "q = (0, 1/5, 0)", "equivalent_wavevectors": 2, "frequency_cm-1": 36, "speed_km_per_s": 5.1, "lifetime_ps": 30, "percent_of_heat": 2.6}, {"branch": 2, "at": "q = (0, 0, 1/5)", "equivalent_wavevectors": 2, "frequency_cm-1": 36, "speed_km_per_s": 5.0, "lifetime_ps": 31, "percent_of_heat": 2.5}, {"branch": 2, "at": "q = (1/13, 1/5, 0)", "equivalent_wavevectors": 4, "frequency_cm-1": 60, "speed_km_per_s": 5.3, "lifetime_ps": 13, "percent_of_heat": 2.5}, {"branch": 4, "at": "q = (0, 1/5, 1/5)", "equivalent_wavevectors": 4, "frequency_cm-1": 86, "speed_km_per_s": 8.3, "lifetime_ps": 5.6, "percent_of_heat": 2.3}], "heat_capacity_weighted_anharmonic_linewidth_percent_of_frequency": 4.7, "cubic_forces_at_classical_thermal_displacements_percent_of_harmonic": 19, "four_phonon_percent_of_heat_carrying_phonons_scattering": 20, "tunnelling_percent_of_conductivity": 14}, "structure": {"cell": {"a": 2.839, "b": 9.535, "c": 9.691}, "sites": [["Mg", "4c", 0, 0.1121, 0.25], ["Cr", "8f", 0, 0.367, 0.0719], ["O", "4a", 0, 0, 0], ["O", "4c", 0, 0.4617, 0.25], ["O", "8f", 0, 0.2718, 0.6142]], "relaxed_in": "r²SCAN+U (U = 1 eV on Cr)", "starting_structure": "a calculated one from the Materials Project"}, "ground_state": {"method": "r²SCAN+U", "program": "dft", "energy_above_hull_meV_per_atom": 97, "magnetic_order": "antiferromagnetic"}, "notes_on_the_results": {"notes": ["The values by direction aren't settled, since the mesh of phonons is too coarse for them.", "The forces are those of the antiferromagnetic state that was calculated, at 0 K. Its spins then have less symmetry than the crystal, so the fit averages the force constants over their domains, and misses the harmonic forces by 0.5%. Heat that the spins carry is left out, and so is their scattering of phonons. That scattering would lower the lattice's part, above all where the spins are disordered. In our test at 300 K, MnF₂, MnO and MnTe, and NiO and Fe₂O₃ with a U, came out at 0.7 to 1.4 times their measured conductivities, but Cr₂O₃ at 3.4 times.", "The conductivity would be 27% higher without four-phonon scattering, and unchanged in the relaxation-time approximation.", "Our own correction for the longest sound waves, which phono3py's mesh samples poorly, gives 11% of the conductivity.", "The grains' walls are taken to scatter every phonon. The conductivity in grains includes 0.76 W/(m K) of tunnelling, which was calculated again with the walls' scattering added to the modes' widths.", "Tunnelling isn't calculated again for the mean values without four-phonon scattering and with one isotope of each element, but is held at 0.76 W/(m K).", "By the fitted force constants, the lowest optical mode at Γ is 74 cm⁻¹, moving the atoms mostly along a, with 66% of its kinetic energy on Cr and 34% on O (25% on O3); and the lowest mode of the waves that double the cell, at q = (0, 0, 1/2), is 46 cm⁻¹, moving the atoms mostly along a, with 57% of its kinetic energy on Cr and 34% on O (19% on O3). A mode can be low because its atoms are heavy, so these shares needn't show which atom is held most loosely.", "At 600 K its phonons are strongly damped. Heat then also shifts their frequencies, which is left out, and can change the value by a third or more.", "A separate calculation of its harmonic spectrum, by frozen waves, found no imaginary mode at its own wavevectors.", "The remaining notes are on the crystal's structure and ground state.", "The crystal lies 97 meV per atom above another structure of this formula, a measured one (COD 1543900) in space group Fd-3m.", "In rougher runs, whose k-points may differ, another magnetic order lies only 1.0 meV per Cr below the one that is given, and has a gap in r²SCAN+U that is about 0.4 eV narrower."]}, "run_times": {"this_property": ["Drawing of randomly displaced supercells: 3 s on 4 vCPUs (AMD EPYC).", "r²SCAN+U single point, 54 runs (spin-polarised): from 17 s (84 atoms, 4 k-points) to 92 s (140 atoms, 6 k-points) on 16 vCPUs, summing to 47 min.", "PBEsol+U single point (28 atoms, 40 k-points, spin-polarised): 14 s on 4 vCPUs (AMD EPYC).", "PBEsol+U single point (28 atoms, 168 k-points, spin-polarised): 13 s on 16 vCPUs (AMD EPYC).", "PBEsol+U relaxation (28 atoms, 40 k-points, spin-polarised, 5 steps): 13 s on 16 vCPUs (AMD EPYC).", "PBEsol+U single point with band energies, 3 runs (28 atoms, 168 k-points, spin-polarised): from 23 s (bands at 25 k-points) to 45 s (bands at 109 k-points) on 16 vCPUs (AMD EPYC), summing to 92 s.", "PBEsol+U DFPT permittivity and Born charges with their ground state (28 atoms, 60 k-points, 144-point k-mesh for the field's response in a reduced basis, spin-polarised): 5.5 min on 16 vCPUs (AMD EPYC).", "phono3py and FourPhonon, phonon Boltzmann transport with three-phonon scattering and randomly sampled four-phonon processes, after a fit of force constants to given forces (14 atoms, 650 three-phonon q-points): 4.3 min on 16 vCPUs (AMD EPYC).", "Together these used 16 vCPU-hours."]}}